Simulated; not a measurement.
{"formula": "SrCa4O5", "space_group": "C2/m", "property": "large polarons", "method": {"name": "r²SCAN, by Fröhlich's model and Feynman's solution of it, from the band masses, the Born charges and the vibrations at Γ", "program": "dft", "known_error": "In our tests on six simple semiconductors and halides, the electrons' coupling lay within 20% of the value that follows from measurements in five (listed by Devreese, arXiv:cond-mat/0004497) and was half of it in CuCl (whose measured phonon we took from memory), and holes, edges of d or f bands and compounds of Pb, Bi or Po weren't tested."}, "notes": ["Masses are in electron masses, at the polar phonons' energy from each band edge, and α is the Fröhlich coupling. The model leaves out short-range forces, which can trap a carrier whatever its α.", "Here k is in the reciprocal vectors of the cell that is given.", "The remaining notes are on the crystal's structure and ground state.", "The gap in r²SCAN is typically 20 to 30% too narrow, by our tests."], "values": {"electron_frohlich_coupling": null, "electron_polaron_binding_meV": null, "electron_polaron_mass_m_e": null, "hole_frohlich_coupling": 3.78, "hole_polaron_binding_meV": 265, "hole_polaron_mass_m_e": 3.7, "mean_longitudinal_polar_phonon_meV": 66}, "structure": {"cell": {"a": 11.429, "b": 3.44, "c": 8.452, "beta": 119.49}, "sites": [["Sr", "2a", 0, 0, 0], ["Ca", "4i", 0.1979, 0, 0.7962], ["Ca", "4i", 0.399, 0, 0.5952], ["O", "2c", 0, 0, 0.5], ["O", "4i", 0.2039, 0, 0.3082], ["O", "4i", 0.3951, 0, 0.1074]], "relaxed_in": "r²SCAN", "starting_structure": "a calculated one from the Alexandria database"}, "ground_state": {"method": "r²SCAN", "program": "dft", "energy_above_hull_meV_per_atom": 20, "magnetic_order": "none"}, "notes_on_the_results": {"notes": ["ε∞ is 3.53 and ε₀ is 15.4, and 1/ε∞ − 1/ε₀, as a mean over directions, is 0.219. The longitudinal polar modes that screen most lie at about 68 meV.", "Electrons, at the zone-boundary point k = (1, 0, 0): the conductivity mass is 0.56, and α uses ⟨√m⟩² = 0.60. Summed over the polar modes, α is 2.43, and with a mean phonon of 66 meV the length √(ħ/2mω) is 9.8 Å. The polaron is bound by 166 meV, and its mass is 0.95. By direction and band, the masses run from about 0.42 to 1.3 or more, so one mass stands for them only roughly. None of these numbers for the electrons counts as a value, since in r²SCAN another valley at the zone-boundary point k = (0.5, 0.5, 0), or a flat stretch of the band, lies within 0.05 eV of their edge, and the model leaves that out.", "Holes, at Γ: the conductivity mass is 1.5, and α uses ⟨√m⟩² = 1.5, over 3 bands. Summed over the polar modes, α is 3.78, and with a mean phonon of 66 meV the length √(ħ/2mω) is 6.3 Å. The polaron is bound by 265 meV, and its mass is 3.7. The bands' mixing, which is left out, would make the polaron heavier. By direction and band, the masses run from about 0.39 to 3.3 or more, so one mass stands for them only roughly."]}, "run_times": {"this_property": ["r²SCAN DFPT Γ-point phonons, permittivity and Born charges with their ground state (10 atoms, 81 k-points, further k-points of its own for the field's response): 19 s on 16 vCPUs (AMD EPYC).", "r²SCAN single point with band energies, 4 runs (10 atoms, 81 k-points): from 6 s (bands at 8 k-points) to 24 s (bands at 105 k-points) on 4 vCPUs (AMD EPYC), summing to 52 s.", "Together these used 8.5 vCPU-minutes."]}}